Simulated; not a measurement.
{"formula": "Zr2NiGe2", "space_group": "C2/m", "property": "orbital make-up of the electronic states", "method": {"name": "r²SCAN, with Löwdin's projections of the states", "program": "our DFT code", "known_error": "In our tests on 61 crystals, our DFT code and VASP agreed within 0.05 eV on a centre and 1 point on a share nine times in ten, but another choice of orbitals often changes a share by 10 to 60% of itself, and typically moves a centre by 0.1 eV, or by 0.3 for an early metal's d and 0.7 for a metal's p."}, "notes": ["Our DFT code projects the states on free atoms' orbitals, made orthogonal by Löwdin's method, and our own script averages over energy, so counts and shares are approximate.", "A shell's centre is the mean energy of the middle 80% of its filled states, over all its element's atoms, and its marks are the means around their 10% and 90% points. Its count includes its share of the bonds, so a formally empty shell has one too.", "Energies are from the Fermi level, and states are counted down to −12 eV, or −17 for Zr 4d, Ge 4s and Ge 4p. A shell may have gaps between its marks, so its centre is a mean and needn't be a level. Weight in a distant band can pull a mark far out, and the centre too.", "Densities of states are of both spins, and are converged to about 5%, except beside narrow peaks and in dips. Those at the Fermi level are averaged over about 0.1 eV, so beside a steep edge they take in its tail.", "The rest of the states lies in shells that aren't named, such as most elements' outer s, or in no orbital, as between the atoms. Most metals' empty p shells aren't projected on, so their neighbours' counts and shares take in part of that weight."], "structure": {"cell": {"a": 9.91, "b": 3.953, "c": 9.698, "beta": 117.51}, "sites": [["Zr", "4i", 0.0017, 0, 0.1731], ["Zr", "4i", 0.1866, 0, 0.6056], ["Ni", "4i", 0.2839, 0, 0.1562], ["Ge", "4i", 0.3483, 0, 0.9376], ["Ge", "4i", 0.4734, 0, 0.6193]], "relaxed_in": "r²SCAN", "starting_structure": "a calculated one, made by putting other elements into a structure from the Materials Project or the Crystallography Open Database and relaxing it with the learned potential PET-OMat"}, "values": {"filled_shells": {"Zr 4d": {"electrons_per_atom": 3.1, "centre_eV": -2.29, "lower_mark_eV": -6.5, "upper_mark_eV": -0.5}, "Ni 3d": {"electrons_per_atom": 8.9, "centre_eV": -2.38, "lower_mark_eV": -3.8, "upper_mark_eV": -1.1}, "Ge 4s": {"electrons_per_atom": 1.3, "centre_eV": -9.46, "lower_mark_eV": -11.0, "upper_mark_eV": -5.7}, "Ge 4p": {"electrons_per_atom": 3.1, "centre_eV": -3.55, "lower_mark_eV": -6.3, "upper_mark_eV": -1.3}}, "states_at_the_fermi_level_per_eV_per_atom": 0.58, "mean_states_per_eV_per_atom_in_ranges_from_the_fermi_level": {"−1.5 to 0 eV": 0.64, "−0.3 to 0 eV": 0.38, "0 to 0.3 eV": 0.6, "0 to 1.5 eV": 0.45}, "shares_at_the_fermi_level_percent": {"Zr 4d": 67, "Ni 3d": 19, "Ge 4p": 9, "Ge 4s": 1, "the rest": 5}, "states_at_the_fermi_level_per_eV_per_atom_of_its_element": {"Zr 4d": 0.96, "Ni 3d": 0.55, "Ge 4s": 0.008, "Ge 4p": 0.13}}, "ground_state": {"method": "r²SCAN", "program": "our DFT code", "energy_above_hull_meV_per_atom": 18, "magnetic_order": "none"}, "notes_on_the_results": {"notes": ["Within 1.5 eV of the Fermi level the density of states, per eV and atom and averaged over about 0.1 eV, is highest (0.85) at −0.75 eV. Within 1.5 eV of the Fermi level it is lowest (0.27) at +0.85 eV."]}, "run_times": {"this_property": ["Our DFT code, r²SCAN single point with density of states (10 atoms, 10×10×10 k-mesh, 18×18×18 k-mesh for the density of states): 2.0 min on 16 vCPUs (AMD EPYC)."]}}